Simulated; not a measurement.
{"formula": "BeSnAsP", "space_group": "I2_12_12_1", "property": "point defect", "of": {"defect": "Li on Be's site"}, "method": {"name": "r²SCAN supercell at one k-point, searched from several starting structures in PBEsol, corrected for its size, and set against HSE06's band edges", "program": "VASP 6.6.1, with our DFT code for the band edges and the permittivity, and pydefect 0.10.1 for the correction", "known_error": "Twenty-four acceptors' levels were 0.26 eV from measured ones on average, and mostly too deep; formation energies were 0.5 eV off for Schottky and Frenkel pairs, nearly all in halides, and a like calculation of neutral oxygen vacancies was 0.8 eV off."}, "notes": ["Charges from +1 to −1 were calculated, in a supercell of 48 atoms whose images lie 10.3 Å apart. There, at one mean-value k-point, away from Γ, VASP relaxed eight defect structures with PBEsol, and then, with r²SCAN, the best at each charge that the defect held. A relaxation stops, often at its first step in the second functional, once it is predicted to gain under 4 meV more in the first or 8 meV in the second, and that gain is counted. One that runs out of steps may have up to 50 meV left. The size correction (after Kumagai and Oba) uses a static permittivity of 12.4 to 12.6 by axis.", "Only the nearest neighbours are listed, so longer bonds may be left out."], "structure": {"cell": {"a": 5.509, "b": 5.508, "c": 11.087}, "sites": [["Be", "4c", 0, 0.25, 0.1321], ["Sn", "4c", 0, 0.25, 0.6268], ["As", "4b", 0.25, 0.443, 0], ["P", "4a", 0.2026, 0, 0.25]], "relaxed_in": "r²SCAN", "starting_structure": "a calculated one from the Open Quantum Materials Database"}, "values": {"host_band_gap_eV": 1.38, "stable_charges": [0, -1], "transition_levels": [{"charges": "0/-1", "above_valence_band_eV": 0.03, "below_conduction_band_eV": 1.35, "kind": "shallow acceptor"}], "formation_energy_with_fermi_level_at_valence_band_top_eV": {"0": 1.39, "-1": 1.42}, "formation_energy_with_fermi_level_in_mid_gap_eV": 0.73, "growth_for_these_energies": {"favours_the_defect": "most", "chemical_potentials_from_elements_at_0_K_eV": {"Li": -1.09, "Be": -0.61}, "in_equilibrium_with": ["the phases into which the crystal would decompose, in its place", "elemental Sn", "solid BeSnAs₂ from the Materials Project", "solid LiSn₂As₂ from our own calculations"]}}, "ground_state": {"method": "r²SCAN", "program": "our DFT code", "energy_above_hull_meV_per_atom": 8, "magnetic_order": "none"}, "notes_on_the_results": {"notes": ["Aligned by the mean electrostatic potential, HSE06's valence-band top lies 0.23 eV below r²SCAN's, and its conduction-band bottom 0.15 eV above r²SCAN's, whose gap is 0.99 eV with the supercell's settings. These values leave out spin–orbit coupling, which narrows the ground state's gap by 0.04 eV. Unless it is said below, a deep level stays put while those edges move, so its depth changes by that edge's shift.", "The level (0/−1) is shallow: no deeper state of its hole was found by a search that began in PBEsol, and a hydrogen-like model with a calculated band mass of 0.3 free-electron masses binds it by roughly 0.026 eV.", "At a charge of −1, it has 2 P at 2.36 Å and 2 As at 2.42 Å, where Be had 2 P at 2.20 Å and 2 As at 2.27 Å.", "These energies put the crystal 8 meV per atom above its competing phases of other formulas, which is within the functional's error, so it is taken as level with them, which narrows the chemical potentials' range or fixes them.", "The remaining notes are on the crystal's structure and ground state.", "At its size, the gap in r²SCAN is typically 20 to 40% too narrow, by our tests, and can be under half the real one."]}, "run_times": {"this_property": ["Our DFT code, r²SCAN single point (8 atoms, 48 k-points): 8 s on 4 vCPUs (AMD EPYC).", "Our DFT code, HSE06 single point with band energies (8 atoms, 5×5×5 k-mesh, bands at 4 k-points): 99 s on 16 vCPUs (AMD EPYC).", "Our DFT code, r²SCAN single point with band energies (8 atoms, 128 k-points, bands at 4 k-points): 10 s on 4 vCPUs (AMD EPYC).", "Our DFT code, r²SCAN DFPT Γ-point phonons, permittivity and Born charges with their ground state (8 atoms, 128 k-points, 432-point k-mesh for the density and further k-points of its own for the field's response): 3.2 min on 16 vCPUs (AMD EPYC).", "pydefect, finite-size charge corrections, 7 runs: 2 to 3 s each on 4 vCPUs (AMD EPYC), summing to 15 s.", "Its runs, timed or not, include those on the perfect crystal, and any on an element, but not those behind its hull of competing phases."]}}